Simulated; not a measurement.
{"material": "amorphous SiO₂/largely crystalline HfO₂ with an oxide layer of 50% Sc and 50% W", "family": "dipole layers between amorphous silica and largely crystalline hafnia", "design": {"dopant": "W", "codopant": "Sc", "share": 50}, "added_cations_1e14_per_cm2": {"Sc": 3.63, "W": 3.63}, "method": "Learned potentials made this structure. NEP89 quenched the two films, and PET-MAD relaxed them, and then, with every mass set to 25 u, melted the middle of the stack at 5000 K, held it at 3200 K for 4.5 ps, cooled it to 1400 K in 9 ps and then to 100 K, and relaxed it. r²SCAN at 500 eV (PAW, Γ point, dipole correction) then relaxed it for up to 12 steps, towards 0.12 eV/Å. Atoms tagged 0 stayed where the potentials put them, and those tagged 2 moved as one body. The undoped stacks' and crystalline oxides' values were calculated beforehand in the DFT code, with the same PAW files. A threshold shift is the vacuum step of a blank, which is the same stack with a layer of HfO₂, less this stack's.", "check_against_measurements": "This method missed its check: for six elements, differences between mean shifts were 0.32 V off, where 0.25 was allowed and predicting no change gives 0.44. That supports a large change's direction, and not its size. The other quantities are unchecked. Measured with Sc alone, in other stacks: −0.05 V for a whole film of its oxide, with fixed charge taken out (Adachi et al., ECS Transactions 11(4), 157, 2007). No measured shift was compared for W.", "limits": "There is no silicon channel, gate metal or fixed charge, and the layer was put at the interface by hand. The potentials have no explicit long-range electrostatics. PET-MAD's energies favour large dipoles more than r²SCAN's do, so it probably exaggerates differences between layers. The slab's free faces can set its gap. The melt's height is fixed by an assumed volume for each oxide, which the added thickness mostly repeats.", "note": "This is one small glass. Its step scatters from glass to glass by 0.6 to 1.2 V, depending on the layer, so only the mean of many is a prediction. A state's shares are as the DFT code divides it among the atoms, and another division would give other shares.", "zero_of_the_shifts": "The blank only adds HfO₂ to HfO₂, which should shift nothing, yet its vacuum step lies 0.26 ± 0.05 V from that of the stack with no layer, for an unknown cause. So the zero of these shifts is unsure by about that much, and those from the blank were mostly more negative than the measured ones. This layer's mean shift is negative from the blank and positive from the stack with no layer, so the calculation doesn't show which way it moves a threshold.", "threshold_shift_of_all_cells_V": {"mean": -0.121, "standard_error": 0.074, "cells": 128, "mean_from_the_stack_with_no_layer": 0.144}, "r2SCAN": {"vacuum_step_hafnia_less_silica_eV": -1.301, "slab_gap_eV": 2.964, "highest_filled_state_shares": {"O": 0.96, "Si": 0.0, "Hf": 0.04, "Sc": 0.0, "W": 0.0}, "lowest_empty_state_shares": {"O": 0.36, "Si": 0.01, "Hf": 0.02, "Sc": 0.1, "W": 0.51}, "threshold_shift_V": 0.072, "largest_force_left_eV_per_angstrom": 0.139, "dopants": {"Sc": {"effective_coordination_number": 4.71, "oxygen_bond_angstrom": 2.034, "share_of_its_oxygens_on_Si": 0.3, "share_of_its_oxygens_on_Hf": 0.45}, "W": {"effective_coordination_number": 4.7, "oxygen_bond_angstrom": 1.843, "share_of_its_oxygens_on_Si": 0.11, "share_of_its_oxygens_on_Hf": 0.47}}, "Si_O_Si_bridges": 44, "oxygens_on_one_Si": 8, "O_O_bonds": 0}, "structure_from_the_learned_potentials": {"cell_angstrom": [10.5, 10.5, 30.0], "elements": "O Si O O Si Si O O O O O Si O Si O Si O O Si O O O O Si Si O Si O Si O Si O O O Si Si O O Si O O O Si O Si O Si Si Si O O O Si Si O O O Si O O O O O O O Si O O O O O O O O O Hf Hf O O O O O O O O Hf O O O O O O O Hf O O O O O O Hf Hf O O O O Hf O Hf Hf O O O Hf Hf O O O O Hf O O O Hf O Hf O O O Hf Hf Hf O Hf O Hf O Hf Hf Hf Hf O O Hf Sc O O Sc O O O O Sc W O W O O O O W W O O O Sc O O O O", "tags": "10000011001001100010110110111100101010111001000100110000111000100000101021221112222212211222121221111221111112211112122111212222222222111122111111111111111111111111111111", "positions_angstrom": [[8.408, 9.324, 9.773], [5.124, 1.172, 6.364], [5.323, 3.706, 8.702], [8.865, 1.651, 6.067], [7.66, 2.62, 6.586], [10.136, 1.412, 7.038], [7.762, 1.06, 12.46], [3.689, 0.666, 10.463], [8.237, 4.099, 6.334], [4.528, 6.225, 8.708], [1.364, 8.718, 13.258], [8.641, 9.618, 8.194], [7.549, 8.554, 5.343], [3.549, 1.299, 11.97], [3.106, 2.862, 12.042], [0.167, 6.698, 8.728], [8.772, 8.165, 7.492], [3.753, 8.69, 9.17], [2.895, 10.03, 9.592], [9.89, 0.076, 7.916], [9.686, 4.219, 10.11], [5.039, 1.163, 12.62], [0.75, 8.021, 7.932], [1.43, 5.437, 14.666], [1.284, 9.892, 12.176], [2.434, 0.303, 8.228], [7.272, 8.621, 10.732], [7.935, 7.776, 11.942], [2.2, 3.703, 10.998], [3.253, 4.445, 10.06], [5.025, 7.752, 8.753], [9.002, 6.321, 5.524], [6.257, 1.823, 10.415], [10.246, 2.674, 8.066], [9.333, 1.28, 12.074], [6.013, 2.256, 8.899], [10.25, 10.445, 12.22], [3.163, 4.462, 7.305], [10.252, 2.78, 9.684], [2.971, 5.475, 14.17], [6.296, 9.783, 11.306], [3.552, 1.296, 5.984], [1.809, 5.321, 7.003], [2.372, 0.494, 12.72], [9.44, 5.14, 6.552], [1.423, 5.681, 8.556], [2.34, 0.419, 6.618], [10.226, 5.335, 11.143], [8.935, 7.883, 5.884], [7.305, 10.165, 7.47], [1.698, 9.555, 10.611], [9.878, 2.373, 13.125], [4.047, 4.688, 8.697], [1.264, 8.144, 6.383], [5.156, 1.198, 8.002], [0.493, 4.634, 6.282], [6.261, 7.757, 9.802], [6.35, 0.84, 11.705], [9.388, 1.686, 10.495], [9.471, 5.82, 8.03], [0.996, 1.225, 6.213], [10.416, 8.448, 5.48], [1.174, 4.781, 11.664], [2.024, 6.709, 6.136], [6.22, 2.295, 5.874], [6.49, 9.203, 6.422], [7.465, 2.416, 8.19], [5.609, 8.139, 7.277], [10.36, 6.759, 10.323], [2.268, 9.375, 6.096], [1.303, 2.64, 10.158], [5.518, 10.246, 5.687], [4.411, 5.058, 24.607], [0.16, 9.009, 16.583], [6.895, 10.307, 22.84], [8.37, 3.307, 24.226], [8.86, 8.516, 17.379], [5.804, 8.496, 20.98], [3.094, 4.714, 17.205], [1.645, 3.304, 22.841], [4.413, 8.556, 24.604], [6.892, 3.308, 22.844], [9.618, 3.316, 22.639], [4.413, 1.557, 24.604], [8.822, 7.846, 14.487], [5.78, 5.058, 23.134], [4.37, 10.309, 22.647], [9.766, 4.452, 18.01], [8.304, 5.214, 14.807], [1.645, 6.804, 22.843], [1.971, 1.552, 24.654], [9.665, 1.559, 24.593], [1.487, 3.562, 19.275], [0.532, 5.054, 23.126], [4.615, 8.027, 15.635], [7.225, 8.558, 24.655], [1.97, 5.052, 24.656], [5.664, 5.47, 15.992], [1.16, 6.607, 18.662], [3.052, 5.498, 20.768], [2.984, 3.43, 20.69], [0.535, 8.553, 23.124], [4.367, 6.809, 22.648], [5.866, 5.013, 20.982], [1.341, 10.189, 19.252], [9.396, 8.564, 19.202], [8.097, 1.35, 17.83], [4.962, 3.0, 16.677], [6.087, 10.274, 20.031], [0.535, 1.553, 23.123], [7.226, 1.556, 24.654], [7.851, 10.151, 16.938], [4.411, 3.322, 19.274], [2.705, 10.104, 20.71], [10.167, 3.387, 20.241], [1.971, 8.555, 24.654], [0.878, 4.063, 15.423], [6.894, 6.807, 22.844], [1.648, 10.304, 22.838], [6.409, 3.251, 20.08], [8.471, 2.701, 16.348], [2.787, 1.544, 21.079], [9.664, 5.059, 24.6], [1.478, 6.826, 20.526], [9.665, 8.556, 24.595], [8.371, 6.805, 24.228], [4.365, 3.312, 22.649], [9.618, 6.808, 22.639], [7.223, 5.057, 24.657], [3.116, 3.303, 24.233], [8.372, 10.305, 24.224], [5.782, 1.556, 23.133], [9.621, 10.308, 22.639], [3.118, 10.303, 24.23], [0.75, 8.707, 21.097], [8.134, 4.802, 16.859], [4.128, 0.014, 19.322], [4.744, 6.752, 20.494], [3.117, 6.803, 24.233], [5.783, 8.557, 23.132], [9.926, 10.177, 20.274], [8.329, 2.879, 19.673], [0.348, 5.115, 21.045], [1.134, 5.044, 17.548], [0.387, 7.941, 14.707], [0.385, 0.961, 15.856], [0.358, 6.181, 13.733], [10.06, 2.592, 15.012], [3.164, 8.069, 20.432], [2.625, 9.279, 17.201], [5.858, 1.555, 21.057], [4.818, 0.213, 16.435], [4.296, 1.645, 17.933], [8.153, 6.507, 13.456], [8.982, 5.423, 12.195], [4.437, 9.128, 17.03], [8.015, 0.15, 19.826], [1.294, 6.45, 15.995], [4.817, 6.127, 18.609], [2.352, 1.361, 17.405], [4.88, 4.67, 17.396], [1.07, 0.126, 17.324], [0.11, 1.582, 20.973], [6.677, 4.292, 18.21], [6.244, 1.5, 18.576], [4.66, 6.361, 14.5], [10.038, 0.798, 18.306], [6.346, 6.407, 13.446], [5.703, 8.815, 18.28], [8.185, 6.717, 17.132]]}, "structure_after_r2SCAN": {"cell_angstrom": [10.5, 10.5, 30.0], "elements": "O Si O O Si Si O O O O O Si O Si O Si O O Si O O O O Si Si O Si O Si O Si O O O Si Si O O Si O O O Si O Si O Si Si Si O O O Si Si O O O Si O O O O O O O Si O O O O O O O O O Hf Hf O O O O O O O O Hf O O O O O O O Hf O O O O O O Hf Hf O O O O Hf O Hf Hf O O O Hf Hf O O O O Hf O O O Hf O Hf O O O Hf Hf Hf O Hf O Hf O Hf Hf Hf Hf O O Hf Sc O O Sc O O O O Sc W O W O O O O W W O O O Sc O O O O", "tags": "10000011001001100010110110111100101010111001000100110000111000100000101021221112222212211222121221111221111112211112122111212222222222111122111111111111111111111111111111", "positions_angstrom": [[8.397, 9.377, 9.77], [5.124, 1.172, 6.364], [5.323, 3.706, 8.702], [8.865, 1.651, 6.067], [7.66, 2.62, 6.586], [10.136, 1.412, 7.038], [7.796, 1.0, 12.424], [3.737, 0.682, 10.46], [8.237, 4.099, 6.334], [4.528, 6.225, 8.708], [1.51, 8.72, 13.11], [8.641, 9.618, 8.194], [7.549, 8.554, 5.343], [3.595, 1.351, 11.958], [3.142, 2.907, 12.016], [0.167, 6.698, 8.728], [8.772, 8.165, 7.492], [3.753, 8.69, 9.17], [2.926, 10.06, 9.58], [9.89, 0.076, 7.916], [9.706, 4.194, 10.097], [5.078, 1.211, 12.62], [0.75, 8.021, 7.932], [1.08, 5.738, 14.274], [1.349, 9.968, 12.134], [2.434, 0.303, 8.228], [7.259, 8.671, 10.69], [8.02, 7.88, 11.872], [2.184, 3.729, 11.001], [3.232, 4.486, 10.06], [5.025, 7.752, 8.753], [9.002, 6.321, 5.524], [6.281, 1.825, 10.411], [10.246, 2.674, 8.066], [9.349, 1.305, 12.019], [6.013, 2.256, 8.899], [10.312, 10.516, 12.335], [3.163, 4.462, 7.305], [10.274, 2.762, 9.678], [2.63, 5.781, 13.816], [6.256, 9.784, 11.3], [3.552, 1.296, 5.984], [1.809, 5.321, 7.003], [2.421, 0.553, 12.708], [9.44, 5.14, 6.552], [1.423, 5.681, 8.556], [2.34, 0.419, 6.618], [10.156, 5.339, 11.156], [8.935, 7.883, 5.884], [7.305, 10.165, 7.47], [1.687, 9.651, 10.564], [9.76, 2.585, 12.881], [4.047, 4.688, 8.697], [1.264, 8.144, 6.383], [5.156, 1.198, 8.002], [0.493, 4.634, 6.282], [6.26, 7.76, 9.806], [6.364, 0.843, 11.698], [9.439, 1.593, 10.42], [9.471, 5.82, 8.03], [0.996, 1.225, 6.213], [10.416, 8.448, 5.48], [1.116, 4.764, 11.691], [2.024, 6.709, 6.136], [6.22, 2.295, 5.874], [6.49, 9.203, 6.422], [7.465, 2.416, 8.19], [5.609, 8.139, 7.277], [10.341, 6.75, 10.316], [2.268, 9.375, 6.096], [1.324, 2.638, 10.163], [5.518, 10.246, 5.687], [3.674, 5.416, 24.122], [-0.296, 9.492, 16.056], [6.158, 10.665, 22.354], [7.633, 3.665, 23.741], [8.323, 8.768, 16.652], [5.078, 8.856, 20.492], [2.53, 5.008, 16.816], [0.908, 3.662, 22.356], [3.676, 8.914, 24.119], [6.155, 3.666, 22.359], [8.881, 3.674, 22.154], [3.676, 1.915, 24.119], [8.603, 7.94, 14.474], [5.043, 5.416, 22.649], [3.634, 10.667, 22.162], [9.223, 4.661, 17.634], [8.234, 5.21, 14.638], [0.908, 7.162, 22.358], [1.234, 1.91, 24.169], [8.928, 1.917, 24.108], [0.9, 3.885, 18.809], [-0.205, 5.412, 22.641], [4.226, 8.402, 14.931], [6.488, 8.916, 24.17], [1.233, 5.41, 24.171], [5.139, 5.856, 15.594], [0.462, 6.915, 18.162], [2.328, 5.864, 20.273], [2.388, 3.791, 20.211], [-0.202, 8.911, 22.638], [3.63, 7.167, 22.163], [5.107, 5.366, 20.523], [0.72, 10.574, 18.747], [8.857, 9.047, 18.452], [7.452, 1.559, 17.342], [4.449, 3.401, 16.198], [5.405, 10.622, 19.542], [-0.202, 1.911, 22.638], [6.489, 1.914, 24.169], [7.273, 10.396, 16.361], [3.79, 3.64, 18.792], [2.074, 10.531, 20.237], [9.525, 3.705, 19.725], [1.234, 8.913, 24.169], [0.477, 4.407, 15.05], [6.157, 7.165, 22.359], [0.911, 10.663, 22.352], [5.759, 3.596, 19.686], [7.748, 3.004, 16.005], [2.053, 1.948, 20.696], [8.927, 5.417, 24.115], [0.747, 7.186, 20.029], [8.928, 8.914, 24.11], [7.634, 7.163, 23.742], [3.628, 3.67, 22.164], [8.881, 7.166, 22.153], [6.486, 5.415, 24.172], [2.379, 3.661, 23.748], [7.635, 10.664, 23.739], [5.046, 1.914, 22.647], [8.884, 10.666, 22.153], [2.381, 10.661, 23.745], [-0.05, 9.025, 20.595], [7.559, 5.056, 16.616], [3.468, 0.503, 18.937], [4.003, 7.13, 20.01], [2.38, 7.161, 23.748], [5.046, 8.916, 22.647], [9.26, 10.529, 19.761], [7.653, 3.242, 19.272], [-0.361, 5.455, 20.544], [0.597, 5.296, 17.14], [0.187, 8.288, 14.431], [-0.366, 1.527, 15.54], [-0.043, 6.465, 13.313], [9.366, 3.209, 14.657], [2.421, 8.445, 19.975], [2.15, 9.641, 16.614], [5.182, 1.891, 20.59], [4.272, 0.642, 15.825], [3.731, 2.001, 17.386], [8.102, 6.583, 13.295], [8.743, 5.379, 12.016], [3.909, 9.513, 16.326], [7.349, 0.438, 19.331], [0.912, 6.781, 15.574], [4.172, 6.549, 18.126], [1.786, 1.716, 16.873], [4.315, 5.041, 16.974], [0.412, 0.598, 16.878], [-0.57, 1.907, 20.502], [6.011, 4.68, 17.884], [5.623, 1.814, 18.098], [4.353, 6.682, 13.971], [9.426, 1.32, 17.923], [6.314, 6.492, 13.271], [4.98, 9.276, 17.75], [7.565, 6.972, 16.822]]}, "run_times": ["melt and quench of 2 cells with the learned potential PET-MAD, 64 runs (170 atoms): 4,254 to 5,451 s each on 4 vCPUs (AMD EPYC).", "r²SCAN relaxation, 128 runs (170 atoms): 150 to 1,060 s each on 16 vCPUs (AMD EPYC, Intel Xeon).", "HSE06 single point, 4 runs (170 atoms): 448 to 1,343 s each on 16 vCPUs (AMD EPYC, Intel Xeon)."]}